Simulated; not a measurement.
{"formula": "Fe3Ni4Ir", "space_group": "C2/m", "property": "Mössbauer parameters", "of": {"nucleus": "193Ir"}, "method": {"name": "r²SCAN", "program": "dft", "known_error": "These runs use the DFT code's usual PAW data, as the ground state did."}, "notes": ["The hyperfine field rests on the calculated magnetic order, leaves out its orbital and dipolar parts, which can be as large, and isn't given as a value. It has hardly been tested at this nucleus, and may be several times off.", "Spin–orbit coupling is left out, which can move the gradients at and beside Ir. In our tests it moved some heavy elements' by next to nothing, and Bi's in Bi₂Se₃ by over half.", "The gradients are those of the magnetic state, whose order, uneven filling of the orbitals or slight distortion can give a site a gradient or an asymmetry that the structure's symmetry forbids.", "The remaining notes are on the crystal's structure and ground state.", "r²SCAN puts the magnetic metals Cr, Fe and Co too low in energy beside many of their compounds, so one that has been made can seem unstable, most of all where that element is among its competing phases.", "The magnetic orders were compared without spin–orbit coupling, which is strong on Ir, and can change which is lowest.", "r²SCAN can give a metal moments that are too large, or that the real one lacks, and can choose the wrong order."], "structure": {"cell": {"a": 8.079, "b": 3.586, "c": 7.158, "beta": 116.43}, "sites": [["Fe", "2a", 0, 0, 0], ["Fe", "4i", 0.4968, 0, 0.2451], ["Ni", "4i", 0.2471, 0, 0.372], ["Ni", "4i", 0.2532, 0, 0.8774], ["Ir", "2c", 0, 0, 0.5]], "relaxed_in": "r²SCAN", "starting_structure": "a calculated one from the Alexandria database"}, "values": {"sites": {"Ir": {"isomer_shift_mm_per_s": 0.82, "quadrupole_splitting_mm_per_s": 0.83, "Vzz_1e21_V_per_m2": 4.99, "asymmetry": 0.68, "Vzz_axis": "along b", "contact_hyperfine_field_T": null}}}, "ground_state": {"method": "r²SCAN", "program": "dft", "energy_above_hull_meV_per_atom": 42, "magnetic_order": "ferromagnetic"}, "notes_on_the_results": {"notes": ["The parameters are for atoms at rest. Velocities are for the γ ray of 73 keV. The splitting has the sign of eQVzz, for the ground level's tabulated quadrupole moment Q of +751 mb (Stone, IAEA, INDC(NDS)-0833, 2021).", "At Ir the calculation gives a contact hyperfine field of −100.5 T, counted as positive along the crystal's net spin moment.", "By Löwdin's projections in the DFT code, Ir's d orbitals hold 8.17 electrons, and dxy + dx²−y² − (dxz + dyz)/2 − dz² is +0.01, with z along the axis of Vzz. These counts move charge from anions to cations, so they compare only between sites with like neighbours, and to about 0.03 electron. A positive imbalance makes Vzz more positive, but uneven p orbitals, which aren't counted, often outweigh it.", "The isomer shift is against Ir metal, from the density at the nucleus by a straight line that is fitted to the measured shifts of 7 sites. So few sites make the known error itself unsure, and five of them are complex ions, which we calculated in salts of our own choice."]}, "run_times": {"this_property": ["r²SCAN single point with electric field gradients (8 atoms, 4,320 k-points, spin-polarised): 2.0 min on 16 vCPUs (Intel Xeon).", "r²SCAN single point with electric field gradients on a coarser k-mesh as a check (8 atoms, 2,100 k-points, spin-polarised): 76 s on 16 vCPUs (Intel Xeon).", "r²SCAN single point (8 atoms, 960 k-points, spin-polarised): 61 s on 16 vCPUs (AMD EPYC).", "Together these used 69 vCPU-minutes."]}}